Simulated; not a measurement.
{"formula": "LaCoGe3", "space_group": "I4mm", "property": "sound speeds, the Debye temperature, and rough estimates of the thermal conductivity", "method": {"name": "Christoffel's equation for sound, starting from the crystal as relaxed in revPBE+D3", "program": "dft", "run_in": "revPBE+D3", "by_quantity": ["Debye temperature, longitudinal speed of sound, transverse speed of sound: revPBE+D3, from the elastic constants"], "in_general": "The elastic constants, from strained cells in the ground state's own method, give the speeds and the Debye temperature. Cahill's model gives the conductivity of a glass, and Slack's formula a rough one for the crystal, with no scattering calculated and the anharmonicity guessed from Poisson's ratio. In our test on 51 measured crystals, with r²SCAN's elastic constants, Slack's was typically off by a factor of 2.6, either way. The ground state's own program gives the stresses. Our own scripts fit the elastic constants to them, and apply the published formulas."}, "values": {"longitudinal_sound_speed_of_a_polycrystal_in_km/s": 4.99, "shear_sound_speed_of_a_polycrystal_in_km/s": 2.86, "Debye_mean_of_the_sound_speeds_in_km/s": 3.18, "highest_sound_speed_in_any_direction_in_km/s": 5.07, "lowest_sound_speed_in_any_direction_in_km/s": 2.77, "acoustic_impedance_of_a_polycrystal_in_MRayl": 38.3, "Debye_temperature_from_the_elastic_constants_in_K": 361, "least_lattice_thermal_conductivity_at_300_K_by_Cahill's_model_in_W/(m_K)": 0.79, "lattice_thermal_conductivity_at_300_K_by_Slack's_formula_in_W/(m_K)": null}, "structure": {"cell": {"a": 4.29, "c": 9.778}, "sites": [["La", "2a", 0, 0, 0], ["Co", "2a", 0, 0, 0.3386], ["Ge", "2a", 0, 0, 0.5715], ["Ge", "4b", 0, 0.5, 0.2434]], "relaxed_in": "revPBE+D3", "starting_structure": "a measured one from the Crystallography Open Database"}, "notes_on_the_results": {"notes": ["Sound, from the elastic constants by the DFT code's revPBE+D3: in a polycrystal 4.99 km/s lengthwise and 2.86 in shear, from a bulk modulus of 107 GPa, a shear modulus of 62.8 GPa and a density of 7.67 g/cm³. Its acoustic impedance is 38.3 MRayl.", "The three waves' speeds in km/s are 5.07, 2.98 and 2.77 along a; 4.92, 2.77 and 2.77 along c. Over all directions they range from 2.77 to 5.07.", "Debye temperature: 361 K, from a mean speed of 3.18 km/s, which is over the single crystal's directions and weights the slowest waves most.", "Cahill's model gives 0.79 W/(m K) at 300 K for the conductivity that its lattice would have as a glass, which is roughly the least that it could have.", "In revPBE+D3 it is a metal, whose electrons carry and scatter heat, so Slack's estimate is left out."]}, "run_times": {"this_calculation": ["revPBE+D3 relaxation in a fixed cell for the elastic constants, 4 runs (5 atoms, 16×16×16 k-mesh, 5 steps): 62 s to 2.4 min each on 16 vCPUs, summing to 6.7 min."]}}